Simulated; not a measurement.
{"formula": "C3H7NO2S", "space_group": "P2_1/c", "property": "spin–orbit splittings at the band edges", "method": {"name": "r²SCAN with spin–orbit coupling", "program": "dft", "known_error": "In our tests on 11 semiconductors with no atom heavier than tellurium, r²SCAN's split-off energies were typically 5% under the measured ones (in Carrier and Wei, arXiv:cond-mat/0403409), while its gaps are usually too narrow, and its spin splittings have had only one test against measurement (Sakano et al., arXiv:1205.3005)."}, "notes": ["The bands, and so the gap, were made self-consistent with spin–orbit coupling, with no atom moved.", "The crystal has an inversion, which with time reversal keeps every level twofold, so no band's spins are split.", "Coordinates of k are in the reciprocal axes of the conventional cell.", "The remaining notes are on the crystal's structure and ground state.", "In a crystal of molecules, the gap in r²SCAN+rVV10 was typically 35 to 45% narrower than by G₀W₀ in our tests."], "structure": {"cell": {"a": 12.453, "b": 4.635, "c": 9.764, "beta": 107.94}, "sites": [["C", "4e", 0.1413, 0.1336, 0.2268], ["C", "4e", 0.1984, 0.5493, 0.8604], ["C", "4e", 0.3096, 0.0965, 0.4391], ["H", "4e", 0.0399, 0.5951, 0.8848], ["H", "4e", 0.1263, 0.1354, 0.5057], ["H", "4e", 0.1438, 0.729, 0.0251], ["H", "4e", 0.2105, 0.732, 0.3272], ["H", "4e", 0.2936, 0.3126, 0.4724], ["H", "4e", 0.3607, 0.1116, 0.3667], ["H", "4e", 0.4698, 0.4058, 0.147], ["O", "4e", 0.0858, 0.153, 0.745], ["O", "4e", 0.1582, 0.0621, 0.1107], ["N", "4e", 0.1225, 0.5609, 0.9513], ["S", "4e", 0.3876, 0.6038, 0.1008]], "relaxed_in": "r²SCAN+rVV10", "starting_structure": "a measured one from the Crystallography Open Database"}, "values": {"r²SCAN_gap_without_the_coupling_eV": 4.55, "r²SCAN_gap_with_the_coupling_eV": 4.55, "valence_top_at": "Γ", "conduction_bottom_at": "near k = (0.25, 0, 0.33)", "valence_spin_splitting_meV": 0, "valence_spin_splitting_coefficient_α_eV_Å": 0, "conduction_spin_splitting_meV": 0, "conduction_spin_splitting_coefficient_α_eV_Å": 0}, "ground_state": {"method": "r²SCAN+rVV10", "program": "dft", "energy_above_hull_meV_per_atom": 124, "magnetic_order": "none"}, "notes_on_the_results": {"notes": ["Without the coupling, neither edge is a threefold level that lies clear of the other bands, so no split-off energy is given."]}, "run_times": {"this_property": ["r²SCAN single point, 2 runs (56 atoms): 5 s (18 k-points) and 22 s (70 k-points) on 16 vCPUs (Intel Xeon).", "r²SCAN single point with band energies, 3 runs (56 atoms, 18 k-points): from 11 s (bands at 30 k-points) to 19 s (bands at 73 k-points) on 16 vCPUs (Intel Xeon), summing to 46 s.", "r²SCAN+SOC single point with band energies (56 atoms, 18 k-points, with a search for the band edges over many further k-points): 30 s on 16 vCPUs (Intel Xeon).", "Together these used 27 vCPU-minutes."]}}